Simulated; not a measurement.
{"formula": "La4NiSb", "space_group": "P2_1/m", "property": "plasma frequency and Fermi velocity", "method": {"name": "r²SCAN", "program": "The DFT code and BoltzTraP2 26.3.1", "known_error": "In our tests on 28 metals, its plasma frequencies missed the measured ones by 13% in the median and were mostly too high, most of all in the magnets Fe and FeSn, at 1.7 and 2.6 times the measured."}, "notes": ["BoltzTraP2 interpolated the bands from 1134 irreducible k-points. The sums over the Fermi surface are at 300 K, without spin–orbit coupling. The plasma frequency is Drude's, unscreened. All electrons are taken to have one mean free path λ, which isn't calculated. Correlations that make electrons heavier are left out.", "These are the figures of the magnetic order that is given, and can change much with that order."], "caution": "The crystal's structure or ground state is in some doubt; see the notes after the results.", "values": {"plasma_frequency_eV": 1.24, "rms_fermi_velocity_1e5_m_per_s": 1.55, "resistivity_times_mean_free_path_1e-16_ohm_m2": 53.4, "lowest_plasma_frequency_eV": 0.85, "highest_plasma_frequency_eV": 1.45, "resistivity_times_mean_free_path_along_best_axis_1e-16_ohm_m2": 41.3, "resistivity_times_mean_free_path_along_worst_axis_1e-16_ohm_m2": 94.0}, "structure": {"cell": {"a": 6.594, "b": 7.091, "c": 8.266, "beta": 93.88}, "sites": [["La", "2e", 0.0669, 0.25, 0.0766], ["La", "2e", 0.8518, 0.25, 0.6173], ["La", "4f", 0.4021, 0.5013, 0.7884], ["Ni", "2e", 0.6627, 0.25, 0.9367], ["Sb", "2e", 0.2957, 0.25, 0.4475]], "relaxed_in": "r²SCAN", "starting_structure": "a calculated one from the Alexandria database"}, "ground_state": {"method": "r²SCAN", "program": "dft", "energy_above_hull_meV_per_atom": 70, "magnetic_order": "antiferromagnetic"}, "notes_on_the_results": {"notes": ["The plasma frequency is 1.45 eV along b, 1.32 at 4° from a and 0.85 at 4° from the normal to the ab plane, with a root mean square of 1.24. On their own k-mesh, these sums have 0.79 states per eV and atom at the Fermi level.", "The resistivity times λ is 41.3 × 10⁻¹⁶ Ω m² along b, 46.9 at 3° from a and 94.0 at 3° from the normal to the ab plane, with a harmonic mean of 53.4.", "The remaining notes are on the crystal's structure and ground state.", "DFT often gives a metal weak moments that the real one lacks, so this one's may not be real."]}, "run_times": {"this_property": ["r²SCAN single point with band energies, 8 runs (12 atoms, 252 k-points, spin-polarised): from 82 s (bands at 63 k-points) to 3.6 min (bands at 567 k-points) on 16 vCPUs (AMD EPYC), summing to 21 min.", "BoltzTraP2, band interpolation and Boltzmann transport, 4 runs (12 atoms): from 3 s (16 bands, 63 irreducible k-points) to 10 s (18 bands, 1,134 irreducible k-points) on 4 vCPUs (AMD EPYC), summing to 20 s.", "Together these used 5.5 vCPU-hours."]}}